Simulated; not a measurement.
{"material": "amorphous Ti₀.₉Ta₀.₁O₂.₀₅ on 4H-SiC", "family": "amorphous insulators on GaN and silicon carbide", "design": {"channel": "4H-SiC", "host": "Ti", "guest": "Ta", "share": 0.1, "nitrogen": 0}, "what": "one periodic stack of partly crystallised Ti₀.₉Ta₀.₁O₂.₀₅ and 4H-SiC(0001), with two interfaces", "formula": "Ta4Ti31C120H24O84Si120", "method": "Quenched from the melt with the learned potential PET-MAD, and partly relaxed in r²SCAN with the channel's inner planes held. The barriers use this stack's line-up, HSE06 edges for the channel, and dielectric-dependent PBE0 edges for the vibrating glass. The channel is two mirrored halves, whose backs are capped with hydrogen and face each other across a gap.", "check_against_measurements": {"summary": "Barriers for holes were compared with 18 photoemission values from three groups, mostly of simple oxides on GaN. A change of insulator within one group's values was 0.63 eV off, against 1.03 eV for predicting no change, but among the metal oxides alone it was hardly better than predicting no change. Barriers for electrons failed the same check (1.6 eV off, no better than no change), and oxynitrides, the interface's own dipole and the other properties are unchecked.", "properties": {"barrier for holes": {"bar": "missed, with an error in a change of 0.63 eV, where 0.5 was allowed and predicting no change gives 1.03", "least_change_taken_as_resolved": "0.65 eV"}}, "failed": {"barrier for electrons": "an error in a change of 1.63 eV, against a bar of 0.50 and 1.60 for predicting no change"}}, "known_limit": "Against 12 measured cases on GaN and SiC, ten of this method's conduction edges were within about 0.8 eV, as often high as low. MgO's was about 3 eV too low, and that of an oxide of Al and Ti 1.5 eV too high. So a change in the barrier for electrons between insulators was no better than predicting none.", "caveats": ["By our own rule, a cell is partly crystallised if its cations' strongest Bragg peak is over half a perfect crystal's. Glassy ones have 0.15 to 0.4 of it, and some lie between.", "The hybrid's gaps of these glasses can miss those of real films by about 2 eV either way. Silica's is 9.9 eV against a measured 8.9 (Afanas'ev and Stesmans, 2000), and MgO's barriers on GaN are 2.3 eV for holes and 0.1 for electrons, against a measured 1.2 and 2.8 (Supardan and colleagues, 2019)."], "quench_ps": 13.8, "partly_crystallised": true, "strongest_bragg_peak_of_the_cations": 0.531, "barriers_ev": {"electrons": -0.507, "holes": 2.024}, "r2scan_gap_at_one_k_point_ev": 1.63, "largest_force_left_ev_angstrom": 0.113, "structure_from_learned_potential": {"lattice_angstrom": [[9.228, 5.328, 0.0], [-9.228, 5.328, 0.0], [0.0, 0.0, 46.81]], "sites_fractional": [["Si", 0.0003, 0.5013, 0.5862], ["Si", 0.1646, 0.8355, 0.5851], ["Si", 0.9967, 0.9987, 0.585], ["Si", 0.1637, 0.3305, 0.5859], ["Si", 0.3247, 0.666, 0.5874], ["Si", 0.3315, 0.1666, 0.5851], ["Si", 0.4951, 0.4981, 0.5868], ["Si", 0.6638, 0.8339, 0.5859], ["Si", 0.5, 0.0011, 0.586], ["Si", 0.6643, 0.3338, 0.5853], ["Si", 0.8293, 0.6674, 0.5848], ["Si", 0.8329, 0.1666, 0.5856], ["C", 0.1633, 0.6684, 0.5718], ["C", 0.3339, 0.0011, 0.572], ["C", 0.1644, 0.1649, 0.5719], ["C", 0.3298, 0.4999, 0.5733], ["C", 0.4961, 0.8321, 0.5733], ["C", 0.4974, 0.3336, 0.5719], ["C", 0.6612, 0.6657, 0.5723], ["C", 0.8309, 0.9991, 0.5717], ["C", 0.6664, 0.1675, 0.5723], ["C", 0.832, 0.5005, 0.5727], ["C", 0.9968, 0.8329, 0.5716], ["C", 0.9989, 0.3333, 0.5723], ["Si", 0.1662, 0.6669, 0.5319], ["Si", 0.3338, 0.0002, 0.5318], ["Si", 0.1662, 0.1664, 0.5317], ["Si", 0.3327, 0.5001, 0.5324], ["Si", 0.499, 0.8328, 0.5323], ["Si", 0.4994, 0.3335, 0.5318], ["Si", 0.6652, 0.6664, 0.5319], ["Si", 0.8329, 0.9998, 0.5317], ["Si", 0.6666, 0.1668, 0.5319], ["Si", 0.8333, 0.5001, 0.532], ["Si", 0.9994, 0.8331, 0.5316], ["Si", 1.0, 0.3334, 0.532], ["C", 0.1667, 0.5, 0.5183], ["C", 0.3333, 0.8333, 0.5183], ["C", 0.1667, 1.0, 0.5183], ["C", 0.3333, 0.3333, 0.5183], ["C", 0.5, 0.6667, 0.5183], ["C", 0.5, 0.1667, 0.5183], ["C", 0.6667, 0.5, 0.5183], ["C", 0.8333, 0.8333, 0.5183], ["C", 0.6667, 1.0, 0.5183], ["C", 0.8333, 0.3333, 0.5183], ["C", 0.0, 0.6667, 0.5183], ["C", 0.0, 0.1667, 0.5183], ["Si", 0.1667, 0.5, 0.4779], ["Si", 0.3333, 0.8333, 0.4779], ["Si", 0.1667, 1.0, 0.4779], ["Si", 0.3333, 0.3333, 0.4779], ["Si", 0.5, 0.6667, 0.4779], ["Si", 0.5, 0.1667, 0.4779], ["Si", 0.6667, 0.5, 0.4779], ["Si", 0.8333, 0.8333, 0.4779], ["Si", 0.6667, 1.0, 0.4779], ["Si", 0.8333, 0.3333, 0.4779], ["Si", 0.0, 0.6667, 0.4779], ["Si", 0.0, 0.1667, 0.4779], ["C", 0.1667, 0.6667, 0.4644], ["C", 0.3333, 0.0, 0.4644], ["C", 0.1667, 0.1667, 0.4644], ["C", 0.3333, 0.5, 0.4644], ["C", 0.5, 0.8333, 0.4644], ["C", 0.5, 0.3333, 0.4644], ["C", 0.6667, 0.6667, 0.4644], ["C", 0.8333, 0.0, 0.4644], ["C", 0.6667, 0.1667, 0.4644], ["C", 0.8333, 0.5, 0.4644], ["C", 0.0, 0.8333, 0.4644], ["C", 0.0, 0.3333, 0.4644], ["Si", 0.1667, 0.6667, 0.4241], ["Si", 0.3333, 0.0, 0.4241], ["Si", 0.1667, 0.1667, 0.4241], ["Si", 0.3333, 0.5, 0.4241], ["Si", 0.5, 0.8333, 0.4241], ["Si", 0.5, 0.3333, 0.4241], ["Si", 0.6667, 0.6667, 0.4241], ["Si", 0.8333, 0.0, 0.4241], ["Si", 0.6667, 0.1667, 0.4241], ["Si", 0.8333, 0.5, 0.4241], ["Si", 0.0, 0.8333, 0.4241], ["Si", 0.0, 0.3333, 0.4241], ["C", 1.0, 0.5, 0.4107], ["C", 0.1667, 0.8333, 0.4107], ["C", 0.0, 0.0, 0.4107], ["C", 0.1667, 0.3333, 0.4107], ["C", 0.3333, 0.6667, 0.4107], ["C", 0.3333, 0.1667, 0.4107], ["C", 0.5, 0.5, 0.4107], ["C", 0.6667, 0.8333, 0.4107], ["C", 0.5, 1.0, 0.4107], ["C", 0.6667, 0.3333, 0.4107], ["C", 0.8333, 0.6667, 0.4107], ["C", 0.8333, 0.1667, 0.4107], ["Si", 1.0, 0.5, 0.3703], ["Si", 0.1667, 0.8333, 0.3703], ["Si", 0.0, 0.0, 0.3703], ["Si", 0.1667, 0.3333, 0.3703], ["Si", 0.3333, 0.6667, 0.3703], ["Si", 0.3333, 0.1667, 0.3703], ["Si", 0.5, 0.5, 0.3703], ["Si", 0.6667, 0.8333, 0.3703], ["Si", 0.5, 1.0, 0.3703], ["Si", 0.6667, 0.3333, 0.3703], ["Si", 0.8333, 0.6667, 0.3703], ["Si", 0.8333, 0.1667, 0.3703], ["C", 0.1667, 0.6667, 0.3568], ["C", 0.3333, 0.0, 0.3568], ["C", 0.1667, 0.1667, 0.3568], ["C", 0.3333, 0.5, 0.3568], ["C", 0.5, 0.8333, 0.3568], ["C", 0.5, 0.3333, 0.3568], ["C", 0.6667, 0.6667, 0.3568], ["C", 0.8333, 0.0, 0.3568], ["C", 0.6667, 0.1667, 0.3568], ["C", 0.8333, 0.5, 0.3568], ["C", 0.0, 0.8333, 0.3568], ["C", 0.0, 0.3333, 0.3568], ["H", 0.1667, 0.6667, 0.3339], ["H", 0.3333, 0.0, 0.3339], ["H", 0.1667, 0.1667, 0.3339], ["H", 0.3333, 0.5, 0.3339], ["H", 0.5, 0.8333, 0.3339], ["H", 0.5, 0.3333, 0.3339], ["H", 0.6667, 0.6667, 0.3339], ["H", 0.8333, 0.0, 0.3339], ["H", 0.6667, 0.1667, 0.3339], ["H", 0.8333, 0.5, 0.3339], ["H", 0.0, 0.8333, 0.3339], ["H", 0.0, 0.3333, 0.3339], ["Si", 0.9922, 0.4988, 0.9996], ["Si", 0.1634, 0.8389, 0.9996], ["Si", 0.9964, 0.0018, 0.0008], ["Si", 0.1638, 0.3407, 0.9997], ["Si", 0.3354, 0.6739, 0.9995], ["Si", 0.3346, 0.1736, 0.9993], ["Si", 0.4953, 0.503, 0.0001], ["Si", 0.6656, 0.8391, 0.9996], ["Si", 0.4962, 0.0009, 0.9991], ["Si", 0.6625, 0.3399, 0.9998], ["Si", 0.834, 0.6701, 0.0005], ["Si", 0.8326, 0.1686, 0.0005], ["C", 0.1642, 0.669, 0.0116], ["C", 0.3321, 0.0043, 0.0127], ["C", 0.1655, 0.1716, 0.0122], ["C", 0.3311, 0.5054, 0.0135], ["C", 0.4989, 0.8374, 0.0136], ["C", 0.4978, 0.338, 0.0141], ["C", 0.6649, 0.6698, 0.0124], ["C", 0.8314, 0.0026, 0.0142], ["C", 0.6638, 0.1701, 0.0119], ["C", 0.8301, 0.5024, 0.0141], ["C", 0.9984, 0.8366, 0.0144], ["C", 0.9974, 0.3359, 0.0139], ["Si", 0.1663, 0.667, 0.053], ["Si", 0.3332, 0.0008, 0.0533], ["Si", 0.1666, 0.1677, 0.0532], ["Si", 0.3329, 0.501, 0.0537], ["Si", 0.4998, 0.834, 0.0537], ["Si", 0.4998, 0.3342, 0.0539], ["Si", 0.6664, 0.6672, 0.0533], ["Si", 0.8329, 0.0002, 0.054], ["Si", 0.6659, 0.1672, 0.0532], ["Si", 0.8327, 0.5002, 0.0539], ["Si", 0.9998, 0.8338, 0.054], ["Si", 0.9997, 0.3338, 0.0539], ["C", 0.1667, 0.5, 0.0671], ["C", 0.3333, 0.8333, 0.0671], ["C", 0.1667, 1.0, 0.0671], ["C", 0.3333, 0.3333, 0.0671], ["C", 0.5, 0.6667, 0.0671], ["C", 0.5, 0.1667, 0.0671], ["C", 0.6667, 0.5, 0.0671], ["C", 0.8333, 0.8333, 0.0671], ["C", 0.6667, 1.0, 0.0671], ["C", 0.8333, 0.3333, 0.0671], ["C", 0.0, 0.6667, 0.0671], ["C", 0.0, 0.1667, 0.0671], ["Si", 0.1667, 0.5, 0.1076], ["Si", 0.3333, 0.8333, 0.1076], ["Si", 0.1667, 1.0, 0.1076], ["Si", 0.3333, 0.3333, 0.1076], ["Si", 0.5, 0.6667, 0.1076], ["Si", 0.5, 0.1667, 0.1076], ["Si", 0.6667, 0.5, 0.1076], ["Si", 0.8333, 0.8333, 0.1076], ["Si", 0.6667, 1.0, 0.1076], ["Si", 0.8333, 0.3333, 0.1076], ["Si", 0.0, 0.6667, 0.1076], ["Si", 0.0, 0.1667, 0.1076], ["C", 0.1667, 0.6667, 0.1211], ["C", 0.3333, 0.0, 0.1211], ["C", 0.1667, 0.1667, 0.1211], ["C", 0.3333, 0.5, 0.1211], ["C", 0.5, 0.8333, 0.1211], ["C", 0.5, 0.3333, 0.1211], ["C", 0.6667, 0.6667, 0.1211], ["C", 0.8333, 0.0, 0.1211], ["C", 0.6667, 0.1667, 0.1211], ["C", 0.8333, 0.5, 0.1211], ["C", 0.0, 0.8333, 0.1211], ["C", 0.0, 0.3333, 0.1211], ["Si", 0.1667, 0.6667, 0.1614], ["Si", 0.3333, 0.0, 0.1614], ["Si", 0.1667, 0.1667, 0.1614], ["Si", 0.3333, 0.5, 0.1614], ["Si", 0.5, 0.8333, 0.1614], ["Si", 0.5, 0.3333, 0.1614], ["Si", 0.6667, 0.6667, 0.1614], ["Si", 0.8333, 0.0, 0.1614], ["Si", 0.6667, 0.1667, 0.1614], ["Si", 0.8333, 0.5, 0.1614], ["Si", 0.0, 0.8333, 0.1614], ["Si", 0.0, 0.3333, 0.1614], ["C", 1.0, 0.5, 0.1747], ["C", 0.1667, 0.8333, 0.1747], ["C", 0.0, 0.0, 0.1747], ["C", 0.1667, 0.3333, 0.1747], ["C", 0.3333, 0.6667, 0.1747], ["C", 0.3333, 0.1667, 0.1747], ["C", 0.5, 0.5, 0.1747], ["C", 0.6667, 0.8333, 0.1747], ["C", 0.5, 1.0, 0.1747], ["C", 0.6667, 0.3333, 0.1747], ["C", 0.8333, 0.6667, 0.1747], ["C", 0.8333, 0.1667, 0.1747], ["Si", 1.0, 0.5, 0.2152], ["Si", 0.1667, 0.8333, 0.2152], ["Si", 0.0, 0.0, 0.2152], ["Si", 0.1667, 0.3333, 0.2152], ["Si", 0.3333, 0.6667, 0.2152], ["Si", 0.3333, 0.1667, 0.2152], ["Si", 0.5, 0.5, 0.2152], ["Si", 0.6667, 0.8333, 0.2152], ["Si", 0.5, 1.0, 0.2152], ["Si", 0.6667, 0.3333, 0.2152], ["Si", 0.8333, 0.6667, 0.2152], ["Si", 0.8333, 0.1667, 0.2152], ["C", 0.1667, 0.6667, 0.2286], ["C", 0.3333, 0.0, 0.2286], ["C", 0.1667, 0.1667, 0.2286], ["C", 0.3333, 0.5, 0.2286], ["C", 0.5, 0.8333, 0.2286], ["C", 0.5, 0.3333, 0.2286], ["C", 0.6667, 0.6667, 0.2286], ["C", 0.8333, 0.0, 0.2286], ["C", 0.6667, 0.1667, 0.2286], ["C", 0.8333, 0.5, 0.2286], ["C", 0.0, 0.8333, 0.2286], ["C", 0.0, 0.3333, 0.2286], ["H", 0.1667, 0.6667, 0.2515], ["H", 0.3333, 0.0, 0.2515], ["H", 0.1667, 0.1667, 0.2515], ["H", 0.3333, 0.5, 0.2515], ["H", 0.5, 0.8333, 0.2515], ["H", 0.5, 0.3333, 0.2515], ["H", 0.6667, 0.6667, 0.2515], ["H", 0.8333, 0.0, 0.2515], ["H", 0.6667, 0.1667, 0.2515], ["H", 0.8333, 0.5, 0.2515], ["H", 0.0, 0.8333, 0.2515], ["H", 0.0, 0.3333, 0.2515], ["O", 0.8381, 0.1592, 0.6204], ["O", 0.033, 0.1736, 0.7224], ["O", 0.1166, 0.6477, 0.6759], ["Ti", 0.8177, 0.8303, 0.6465], ["O", 0.6574, 0.4729, 0.919], ["O", 0.519, 0.8135, 0.7946], ["O", 0.3448, 0.3512, 0.6934], ["Ti", 0.3018, 0.5128, 0.9386], ["O", 0.6239, 0.7693, 0.7272], ["Ti", 0.3306, 0.364, 0.6541], ["O", 0.9975, 0.6944, 0.8187], ["O", 0.851, 0.6716, 0.9656], ["Ti", 0.2005, 0.5742, 0.8819], ["Ti", 0.2067, 0.1895, 0.7083], ["O", 0.3536, 0.6854, 0.9638], ["O", 0.3117, 0.6825, 0.8492], ["O", 0.0195, 0.4282, 0.7604], ["Ti", 0.8208, 0.988, 0.9378], ["O", 0.9968, 0.0797, 0.8482], ["Ti", 0.3084, 0.0366, 0.8875], ["O", 0.3285, 0.1622, 0.6204], ["O", 0.1315, 0.9438, 0.9085], ["O", 0.8047, 0.4448, 0.7898], ["Ta", 0.2902, 0.323, 0.7813], ["O", 0.9431, 0.1594, 0.9183], ["Ti", 0.1871, 0.6071, 0.7599], ["O", 0.1502, 0.8491, 0.9651], ["O", 0.6663, 0.8554, 0.9652], ["O", 0.6724, 0.8459, 0.6212], ["O", 0.3489, 0.9249, 0.8231], ["O", 0.8197, 0.8054, 0.8127], ["Ti", 0.4682, 0.3846, 0.8357], ["O", 0.0187, 0.3391, 0.6644], ["Ti", 0.8372, 0.9031, 0.8441], ["O", 0.1718, 0.9001, 0.8591], ["O", 0.1329, 0.4738, 0.9193], ["O", 0.8982, 0.9122, 0.7539], ["O", 0.519, 0.8491, 0.6766], ["O", 0.6095, 0.1436, 0.8052], ["O", 0.3327, 0.0366, 0.6648], ["O", 0.8187, 0.5125, 0.6669], ["O", 0.2554, 0.3136, 0.8262], ["O", 0.6478, 0.9516, 0.917], ["O", 0.8442, 0.1647, 0.9658], ["O", 0.6548, 0.3354, 0.6202], ["Ti", 0.8739, 0.3258, 0.7856], ["Ti", 0.9508, 0.0976, 0.7557], ["O", 0.3721, 0.6766, 0.9105], ["O", 0.3028, 0.5078, 0.6615], ["O", 0.0784, 0.6406, 0.871], ["Ti", 0.4737, 0.7932, 0.7152], ["O", 0.1587, 0.3151, 0.621], ["Ta", 0.4664, 0.8641, 0.9315], ["O", 0.1586, 0.7576, 0.7513], ["O", 0.3545, 0.1968, 0.9649], ["O", 0.1605, 0.3649, 0.9648], ["O", 0.9601, 0.6728, 0.9183], ["O", 0.3631, 0.4134, 0.9175], ["O", 0.3115, 0.6387, 0.7303], ["O", 0.514, 0.0137, 0.6212], ["Ti", 0.1524, 0.5417, 0.649], ["Ti", 0.6367, 0.9803, 0.6515], ["O", 0.798, 0.1157, 0.7737], ["O", 0.8773, 0.6862, 0.7165], ["Ti", 0.6531, 0.9983, 0.8024], ["O", 0.0863, 0.1871, 0.784], ["O", 0.7202, 0.6228, 0.7706], ["O", 0.2214, 0.0285, 0.7184], ["O", 0.4841, 0.983, 0.9641], ["Ta", 0.4776, 0.3458, 0.9367], ["O", 0.2147, 0.6582, 0.8001], ["Ti", 0.3886, 0.6508, 0.8135], ["O", 0.8598, 0.8619, 0.9218], ["Ti", 0.9882, 0.1855, 0.6471], ["O", 0.9949, 0.9948, 0.6203], ["O", 0.8223, 0.9976, 0.6637], ["O", 0.9812, 0.9861, 0.9659], ["O", 0.012, 0.5043, 0.6206], ["O", 0.2996, 0.6628, 0.6214], ["O", 0.9943, 0.8447, 0.6646], ["Ti", 0.6703, 0.5033, 0.6461], ["O", 0.6532, 0.3601, 0.965], ["O", 0.516, 0.3405, 0.6622], ["O", 0.317, 0.5107, 0.7815], ["O", 0.4472, 0.9344, 0.7319], ["O", 0.6339, 0.1369, 0.6667], ["Ti", 0.8204, 0.4975, 0.9373], ["O", 0.4729, 0.4942, 0.9652], ["Ti", 0.7698, 0.7365, 0.7392], ["Ti", 0.96, 0.6716, 0.6831], ["O", 0.9566, 0.3168, 0.8181], ["O", 0.493, 0.4864, 0.6219], ["O", 0.3238, 0.0562, 0.7768], ["O", 0.8606, 0.7791, 0.8686], ["O", 0.6931, 0.6731, 0.6652], ["Ti", 0.0146, 0.779, 0.883], ["O", 0.3852, 0.9355, 0.9045], ["O", 0.9615, 0.4748, 0.9653], ["O", 0.3028, 0.2822, 0.7445], ["O", 0.4095, 0.2001, 0.908], ["O", 0.4715, 0.5646, 0.8327], ["Ti", 0.1834, 0.7523, 0.833], ["O", 0.8126, 0.6713, 0.6196], ["O", 0.1486, 0.1576, 0.6649], ["O", 0.1323, 0.3983, 0.8668], ["O", 0.6712, 0.4958, 0.8349], ["O", 0.4089, 0.1901, 0.8489], ["O", 0.4578, 0.3199, 0.7986], ["Ta", 0.8028, 0.6108, 0.8064], ["Ti", 0.0752, 0.2673, 0.838], ["Ti", 0.5065, 0.1696, 0.6476], ["O", 0.7093, 0.9722, 0.8366], ["Ti", 0.9632, 0.3144, 0.937], ["O", 0.839, 0.3586, 0.919], ["Ti", 0.2893, 0.9497, 0.7439], ["Ti", 0.9995, 0.8395, 0.9423], ["O", 0.1659, 0.8594, 0.6196], ["Ti", 0.1727, 0.9932, 0.6452], ["Ti", 0.4237, 0.1067, 0.8112]]}, "structure_after_r2scan": {"lattice_angstrom": [[9.228, 5.328, 0.0], [-9.228, 5.328, 0.0], [0.0, 0.0, 46.81]], "sites_fractional": [["Si", 0.0024, 0.5003, 0.5858], ["Si", 0.1671, 0.8347, 0.5846], ["Si", 0.9996, 0.9984, 0.5846], ["Si", 0.1663, 0.3298, 0.5853], ["Si", 0.3278, 0.6655, 0.5867], ["Si", 0.3341, 0.1662, 0.5845], ["Si", 0.4982, 0.4975, 0.5864], ["Si", 0.6669, 0.8335, 0.5856], ["Si", 0.5026, 0.0003, 0.5857], ["Si", 0.6666, 0.3328, 0.5847], ["Si", 0.832, 0.667, 0.5843], ["Si", 0.8351, 0.1656, 0.5856], ["C", 0.1655, 0.6676, 0.5717], ["C", 0.3362, 0.0005, 0.5719], ["C", 0.1667, 0.1647, 0.5716], ["C", 0.3324, 0.4994, 0.5732], ["C", 0.4987, 0.8316, 0.5733], ["C", 0.4998, 0.3331, 0.5717], ["C", 0.6638, 0.6655, 0.5723], ["C", 0.8332, 0.9989, 0.5717], ["C", 0.6686, 0.1667, 0.5722], ["C", 0.8342, 0.5001, 0.5725], ["C", 0.9992, 0.8324, 0.5715], ["C", 0.0007, 0.3324, 0.5723], ["Si", 0.1663, 0.6668, 0.5317], ["Si", 0.3342, 0.0001, 0.5316], ["Si", 0.1666, 0.1663, 0.5315], ["Si", 0.3332, 0.4999, 0.5322], ["Si", 0.4995, 0.8327, 0.5322], ["Si", 0.4997, 0.3333, 0.5316], ["Si", 0.6656, 0.6663, 0.5318], ["Si", 0.8333, 0.9997, 0.5316], ["Si", 0.6671, 0.1666, 0.5318], ["Si", 0.8337, 0.5, 0.5319], ["Si", 0.9996, 0.833, 0.5314], ["Si", 0.0001, 0.333, 0.5319], ["C", 0.1667, 0.5, 0.5183], ["C", 0.3333, 0.8333, 0.5183], ["C", 0.1667, 1.0, 0.5183], ["C", 0.3333, 0.3333, 0.5183], ["C", 0.5, 0.6667, 0.5183], ["C", 0.5, 0.1667, 0.5183], ["C", 0.6667, 0.5, 0.5183], ["C", 0.8333, 0.8333, 0.5183], ["C", 0.6667, 1.0, 0.5183], ["C", 0.8333, 0.3333, 0.5183], ["C", 0.0, 0.6667, 0.5183], ["C", 0.0, 0.1667, 0.5183], ["Si", 0.1667, 0.5, 0.4779], ["Si", 0.3333, 0.8333, 0.4779], ["Si", 0.1667, 1.0, 0.4779], ["Si", 0.3333, 0.3333, 0.4779], ["Si", 0.5, 0.6667, 0.4779], ["Si", 0.5, 0.1667, 0.4779], ["Si", 0.6667, 0.5, 0.4779], ["Si", 0.8333, 0.8333, 0.4779], ["Si", 0.6667, 1.0, 0.4779], ["Si", 0.8333, 0.3333, 0.4779], ["Si", 0.0, 0.6667, 0.4779], ["Si", 0.0, 0.1667, 0.4779], ["C", 0.1667, 0.6667, 0.4644], ["C", 0.3333, 0.0, 0.4644], ["C", 0.1667, 0.1667, 0.4644], ["C", 0.3333, 0.5, 0.4644], ["C", 0.5, 0.8333, 0.4644], ["C", 0.5, 0.3333, 0.4644], ["C", 0.6667, 0.6667, 0.4644], ["C", 0.8333, 0.0, 0.4644], ["C", 0.6667, 0.1667, 0.4644], ["C", 0.8333, 0.5, 0.4644], ["C", 0.0, 0.8333, 0.4644], ["C", 0.0, 0.3333, 0.4644], ["Si", 0.1667, 0.6667, 0.4241], ["Si", 0.3333, 0.0, 0.4241], ["Si", 0.1667, 0.1667, 0.4241], ["Si", 0.3333, 0.5, 0.4241], ["Si", 0.5, 0.8333, 0.4241], ["Si", 0.5, 0.3333, 0.4241], ["Si", 0.6667, 0.6667, 0.4241], ["Si", 0.8333, 0.0, 0.4241], ["Si", 0.6667, 0.1667, 0.4241], ["Si", 0.8333, 0.5, 0.4241], ["Si", 0.0, 0.8333, 0.4241], ["Si", 0.0, 0.3333, 0.4241], ["C", 1.0, 0.5, 0.4107], ["C", 0.1667, 0.8333, 0.4107], ["C", 0.0, 0.0, 0.4107], ["C", 0.1667, 0.3333, 0.4107], ["C", 0.3333, 0.6667, 0.4107], ["C", 0.3333, 0.1667, 0.4107], ["C", 0.5, 0.5, 0.4107], ["C", 0.6667, 0.8333, 0.4107], ["C", 0.5, 1.0, 0.4107], ["C", 0.6667, 0.3333, 0.4107], ["C", 0.8333, 0.6667, 0.4107], ["C", 0.8333, 0.1667, 0.4107], ["Si", 1.0, 0.5, 0.3703], ["Si", 0.1667, 0.8333, 0.3703], ["Si", 0.0, 0.0, 0.3703], ["Si", 0.1667, 0.3333, 0.3703], ["Si", 0.3333, 0.6667, 0.3703], ["Si", 0.3333, 0.1667, 0.3703], ["Si", 0.5, 0.5, 0.3703], ["Si", 0.6667, 0.8333, 0.3703], ["Si", 0.5, 1.0, 0.3703], ["Si", 0.6667, 0.3333, 0.3703], ["Si", 0.8333, 0.6667, 0.3703], ["Si", 0.8333, 0.1667, 0.3703], ["C", 0.1667, 0.6667, 0.3568], ["C", 0.3333, 0.0, 0.3568], ["C", 0.1667, 0.1667, 0.3568], ["C", 0.3333, 0.5, 0.3568], ["C", 0.5, 0.8333, 0.3568], ["C", 0.5, 0.3333, 0.3568], ["C", 0.6667, 0.6667, 0.3568], ["C", 0.8333, 0.0, 0.3568], ["C", 0.6667, 0.1667, 0.3568], ["C", 0.8333, 0.5, 0.3568], ["C", 0.0, 0.8333, 0.3568], ["C", 0.0, 0.3333, 0.3568], ["H", 0.1667, 0.6667, 0.3339], ["H", 0.3333, 0.0, 0.3339], ["H", 0.1667, 0.1667, 0.3339], ["H", 0.3333, 0.5, 0.3339], ["H", 0.5, 0.8333, 0.3339], ["H", 0.5, 0.3333, 0.3339], ["H", 0.6667, 0.6667, 0.3339], ["H", 0.8333, 0.0, 0.3339], ["H", 0.6667, 0.1667, 0.3339], ["H", 0.8333, 0.5, 0.3339], ["H", 0.0, 0.8333, 0.3339], ["H", 0.0, 0.3333, 0.3339], ["Si", 0.9947, 0.4956, 0.9999], ["Si", 0.164, 0.835, 0.9997], ["Si", 0.9969, 0.9969, 0.0008], ["Si", 0.1648, 0.3358, 0.0004], ["Si", 0.336, 0.6674, 0.0005], ["Si", 0.3357, 0.168, 0.9997], ["Si", 0.4965, 0.4976, 0.0002], ["Si", 0.6654, 0.8345, 0.9998], ["Si", 0.4973, 0.9962, 0.9997], ["Si", 0.6642, 0.3345, 0.0002], ["Si", 0.8345, 0.6655, 0.0004], ["Si", 0.8351, 0.1659, 1.0], ["C", 0.1656, 0.6658, 0.0117], ["C", 0.3329, 0.9999, 0.0129], ["C", 0.1661, 0.1669, 0.0121], ["C", 0.3324, 0.5, 0.0139], ["C", 0.4998, 0.833, 0.0141], ["C", 0.4992, 0.3338, 0.0141], ["C", 0.6657, 0.6662, 0.0121], ["C", 0.8318, 0.999, 0.0137], ["C", 0.6657, 0.1661, 0.0119], ["C", 0.8314, 0.4988, 0.0139], ["C", 0.9983, 0.8324, 0.0144], ["C", 0.9986, 0.3326, 0.014], ["Si", 0.1664, 0.6664, 0.0532], ["Si", 0.3332, 1.0, 0.0535], ["Si", 0.1666, 0.1667, 0.0533], ["Si", 0.3331, 0.4999, 0.054], ["Si", 0.5, 0.8333, 0.054], ["Si", 0.4999, 0.3335, 0.054], ["Si", 0.6665, 0.6666, 0.0533], ["Si", 0.8328, 0.9996, 0.0539], ["Si", 0.6664, 0.1665, 0.0532], ["Si", 0.8329, 0.4997, 0.0539], ["Si", 0.9995, 0.833, 0.0541], ["Si", 0.9996, 0.3331, 0.054], ["C", 0.1667, 0.5, 0.0671], ["C", 0.3333, 0.8333, 0.0671], ["C", 0.1667, 1.0, 0.0671], ["C", 0.3333, 0.3333, 0.0671], ["C", 0.5, 0.6667, 0.0671], ["C", 0.5, 0.1667, 0.0671], ["C", 0.6667, 0.5, 0.0671], ["C", 0.8333, 0.8333, 0.0671], ["C", 0.6667, 1.0, 0.0671], ["C", 0.8333, 0.3333, 0.0671], ["C", 0.0, 0.6667, 0.0671], ["C", 0.0, 0.1667, 0.0671], ["Si", 0.1667, 0.5, 0.1076], ["Si", 0.3333, 0.8333, 0.1076], ["Si", 0.1667, 1.0, 0.1076], ["Si", 0.3333, 0.3333, 0.1076], ["Si", 0.5, 0.6667, 0.1076], ["Si", 0.5, 0.1667, 0.1076], ["Si", 0.6667, 0.5, 0.1076], ["Si", 0.8333, 0.8333, 0.1076], ["Si", 0.6667, 1.0, 0.1076], ["Si", 0.8333, 0.3333, 0.1076], ["Si", 0.0, 0.6667, 0.1076], ["Si", 0.0, 0.1667, 0.1076], ["C", 0.1667, 0.6667, 0.1211], ["C", 0.3333, 0.0, 0.1211], ["C", 0.1667, 0.1667, 0.1211], ["C", 0.3333, 0.5, 0.1211], ["C", 0.5, 0.8333, 0.1211], ["C", 0.5, 0.3333, 0.1211], ["C", 0.6667, 0.6667, 0.1211], ["C", 0.8333, 0.0, 0.1211], ["C", 0.6667, 0.1667, 0.1211], ["C", 0.8333, 0.5, 0.1211], ["C", 0.0, 0.8333, 0.1211], ["C", 0.0, 0.3333, 0.1211], ["Si", 0.1667, 0.6667, 0.1614], ["Si", 0.3333, 0.0, 0.1614], ["Si", 0.1667, 0.1667, 0.1614], ["Si", 0.3333, 0.5, 0.1614], ["Si", 0.5, 0.8333, 0.1614], ["Si", 0.5, 0.3333, 0.1614], ["Si", 0.6667, 0.6667, 0.1614], ["Si", 0.8333, 0.0, 0.1614], ["Si", 0.6667, 0.1667, 0.1614], ["Si", 0.8333, 0.5, 0.1614], ["Si", 0.0, 0.8333, 0.1614], ["Si", 0.0, 0.3333, 0.1614], ["C", 1.0, 0.5, 0.1747], ["C", 0.1667, 0.8333, 0.1747], ["C", 0.0, 0.0, 0.1747], ["C", 0.1667, 0.3333, 0.1747], ["C", 0.3333, 0.6667, 0.1747], ["C", 0.3333, 0.1667, 0.1747], ["C", 0.5, 0.5, 0.1747], ["C", 0.6667, 0.8333, 0.1747], ["C", 0.5, 1.0, 0.1747], ["C", 0.6667, 0.3333, 0.1747], ["C", 0.8333, 0.6667, 0.1747], ["C", 0.8333, 0.1667, 0.1747], ["Si", 1.0, 0.5, 0.2152], ["Si", 0.1667, 0.8333, 0.2152], ["Si", 0.0, 0.0, 0.2152], ["Si", 0.1667, 0.3333, 0.2152], ["Si", 0.3333, 0.6667, 0.2152], ["Si", 0.3333, 0.1667, 0.2152], ["Si", 0.5, 0.5, 0.2152], ["Si", 0.6667, 0.8333, 0.2152], ["Si", 0.5, 1.0, 0.2152], ["Si", 0.6667, 0.3333, 0.2152], ["Si", 0.8333, 0.6667, 0.2152], ["Si", 0.8333, 0.1667, 0.2152], ["C", 0.1667, 0.6667, 0.2286], ["C", 0.3333, 0.0, 0.2286], ["C", 0.1667, 0.1667, 0.2286], ["C", 0.3333, 0.5, 0.2286], ["C", 0.5, 0.8333, 0.2286], ["C", 0.5, 0.3333, 0.2286], ["C", 0.6667, 0.6667, 0.2286], ["C", 0.8333, 0.0, 0.2286], ["C", 0.6667, 0.1667, 0.2286], ["C", 0.8333, 0.5, 0.2286], ["C", 0.0, 0.8333, 0.2286], ["C", 0.0, 0.3333, 0.2286], ["H", 0.1667, 0.6667, 0.2515], ["H", 0.3333, 0.0, 0.2515], ["H", 0.1667, 0.1667, 0.2515], ["H", 0.3333, 0.5, 0.2515], ["H", 0.5, 0.8333, 0.2515], ["H", 0.5, 0.3333, 0.2515], ["H", 0.6667, 0.6667, 0.2515], ["H", 0.8333, 0.0, 0.2515], ["H", 0.6667, 0.1667, 0.2515], ["H", 0.8333, 0.5, 0.2515], ["H", 0.0, 0.8333, 0.2515], ["H", 0.0, 0.3333, 0.2515], ["O", 0.8408, 0.1565, 0.6206], ["O", 0.0703, 0.1661, 0.7223], ["O", 0.1301, 0.6496, 0.6745], ["Ti", 0.8247, 0.828, 0.646], ["O", 0.6628, 0.4661, 0.9193], ["O", 0.5768, 0.8149, 0.7953], ["O", 0.3596, 0.3547, 0.6916], ["Ti", 0.3205, 0.4956, 0.9402], ["O", 0.6796, 0.7922, 0.7286], ["Ti", 0.3388, 0.3646, 0.6523], ["O", 0.0618, 0.7001, 0.8189], ["O", 0.8495, 0.6631, 0.9652], ["Ti", 0.2614, 0.5751, 0.8832], ["Ti", 0.2388, 0.1851, 0.7063], ["O", 0.3604, 0.6704, 0.9652], ["O", 0.3705, 0.6889, 0.85], ["O", 0.0873, 0.4304, 0.7603], ["Ti", 0.8414, 0.9984, 0.9368], ["O", 0.0669, 0.0797, 0.8486], ["Ti", 0.3239, 0.9975, 0.8964], ["O", 0.333, 0.1631, 0.62], ["O", 0.1413, 0.9195, 0.9108], ["O", 0.8757, 0.4476, 0.7906], ["Ta", 0.354, 0.3207, 0.7784], ["O", 0.9693, 0.1667, 0.9186], ["Ti", 0.2462, 0.6166, 0.7606], ["O", 0.148, 0.8436, 0.9654], ["O", 0.6622, 0.8472, 0.9645], ["O", 0.6783, 0.845, 0.6211], ["O", 0.3826, 0.9265, 0.8203], ["O", 0.8917, 0.8147, 0.8123], ["Ti", 0.538, 0.3944, 0.8326], ["O", 0.0248, 0.3364, 0.6644], ["Ti", 0.9038, 0.9057, 0.8442], ["O", 0.2328, 0.8916, 0.8639], ["O", 0.159, 0.4756, 0.9191], ["O", 0.955, 0.9051, 0.7548], ["O", 0.5449, 0.8522, 0.6774], ["O", 0.6574, 0.1315, 0.8054], ["O", 0.3396, 0.0376, 0.6645], ["O", 0.8295, 0.5098, 0.6655], ["O", 0.3204, 0.3118, 0.8242], ["O", 0.6694, 0.9602, 0.9175], ["O", 0.854, 0.1644, 0.9651], ["O", 0.6593, 0.3333, 0.6197], ["Ti", 0.9494, 0.3316, 0.7863], ["Ti", 0.0052, 0.0906, 0.7565], ["O", 0.4207, 0.6577, 0.9133], ["O", 0.3091, 0.5055, 0.6603], ["O", 0.1264, 0.6266, 0.8715], ["Ti", 0.5248, 0.8096, 0.7162], ["O", 0.1633, 0.3154, 0.6206], ["Ta", 0.5005, 0.8446, 0.9371], ["O", 0.2078, 0.7622, 0.7541], ["O", 0.3572, 0.1839, 0.9651], ["O", 0.164, 0.3583, 0.9653], ["O", 0.9661, 0.6582, 0.9185], ["O", 0.3567, 0.3741, 0.9189], ["O", 0.3685, 0.6496, 0.7307], ["O", 0.5191, 0.0121, 0.6211], ["Ti", 0.1593, 0.5396, 0.6474], ["Ti", 0.651, 0.9839, 0.6504], ["O", 0.8619, 0.1197, 0.7755], ["O", 0.9073, 0.6819, 0.716], ["Ti", 0.7144, 0.9978, 0.8034], ["O", 0.1492, 0.182, 0.7824], ["O", 0.7719, 0.6213, 0.7712], ["O", 0.2558, 0.0249, 0.7193], ["O", 0.4914, 0.9736, 0.9649], ["Ta", 0.4854, 0.3243, 0.9367], ["O", 0.2724, 0.6521, 0.8009], ["Ti", 0.4462, 0.6479, 0.8137], ["O", 0.8721, 0.8654, 0.9203], ["Ti", 0.9961, 0.1844, 0.6469], ["O", 0.0013, 0.9957, 0.6201], ["O", 0.834, 0.9989, 0.6632], ["O", 0.9802, 0.9773, 0.9658], ["O", 0.0157, 0.5021, 0.6203], ["O", 0.3044, 0.6619, 0.6209], ["O", 0.0033, 0.8454, 0.664], ["Ti", 0.679, 0.5016, 0.6459], ["O", 0.6579, 0.3488, 0.965], ["O", 0.5271, 0.3388, 0.6619], ["O", 0.3828, 0.5105, 0.7813], ["O", 0.4923, 0.9467, 0.7332], ["O", 0.6443, 0.1375, 0.6661], ["Ti", 0.8235, 0.4864, 0.9377], ["O", 0.4768, 0.4833, 0.965], ["Ti", 0.812, 0.7378, 0.74], ["Ti", 0.974, 0.6706, 0.6807], ["O", 0.0348, 0.3221, 0.8185], ["O", 0.4989, 0.4851, 0.6216], ["O", 0.3717, 0.0795, 0.776], ["O", 0.9149, 0.7711, 0.8678], ["O", 0.7018, 0.6716, 0.6653], ["Ti", 0.0527, 0.7521, 0.8841], ["O", 0.3787, 0.8803, 0.912], ["O", 0.9687, 0.4715, 0.9653], ["O", 0.3558, 0.2891, 0.741], ["O", 0.4479, 0.1798, 0.9091], ["O", 0.5303, 0.5693, 0.8343], ["Ti", 0.2422, 0.7529, 0.8337], ["O", 0.8185, 0.6711, 0.6194], ["O", 0.1601, 0.1573, 0.6645], ["O", 0.2117, 0.4029, 0.868], ["O", 0.7412, 0.5088, 0.8341], ["O", 0.4874, 0.2103, 0.8441], ["O", 0.5329, 0.3395, 0.7952], ["Ta", 0.8682, 0.6149, 0.8053], ["Ti", 0.1492, 0.27, 0.8392], ["Ti", 0.5154, 0.1684, 0.647], ["O", 0.7758, 0.9746, 0.8372], ["Ti", 0.9846, 0.3227, 0.9373], ["O", 0.8545, 0.3565, 0.9188], ["Ti", 0.331, 0.9561, 0.745], ["Ti", 0.9959, 0.827, 0.9424], ["O", 0.171, 0.8575, 0.6192], ["Ti", 0.1805, 0.9936, 0.6441], ["Ti", 0.4786, 0.113, 0.8101]]}, "definitions": "The barrier for holes is the channel's valence edge less the insulator's, and that for electrons is the insulator's conduction edge less the channel's. By our own rule, the glass's valence edge passes over one filled level for every 20 anions, which in oxides usually puts it 0.2 to 0.7 eV under the highest, and with nitrogen can put it further. Its conduction edge passes over up to as many empty levels that are spread over fewer than ten atoms.", "run_times": ["r²SCAN and HSE06 on the channel's crystal (8 atoms): 8 s on 16 vCPUs (Intel Xeon).", "melt, quench and vibrations of the glass with PET-MAD, 6 runs (107 atoms): 2,342 to 2,543 s each on 4 vCPUs (AMD EPYC).", "r²SCAN relaxation of the glass in the DFT code, 6 runs (107 atoms): 296 to 766 s each on 16 vCPUs (AMD EPYC).", "levels of the glass in the DFT code, once with HSE06 and twice with dielectric-dependent PBE0, 6 runs (107 atoms): 340 to 568 s each on 16 vCPUs (AMD EPYC, Intel Xeon).", "melt and quench of the insulator on the channel with PET-MAD, 10 runs (287 atoms): 739 to 6,506 s each on 16 vCPUs (AMD EPYC, Intel Xeon).", "r²SCAN relaxation of the stack in the DFT code, 10 runs (383 atoms): 251 to 611 s each on 16 vCPUs (Intel Xeon)."]}